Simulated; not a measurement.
{"formula": "Na2LiPaSe4", "space_group": "P2/m", "property": "refractive index and optical absorption", "method": {"name": "r²SCAN+rVV10 by independent particles, moved to HSE06's gap, without excitons, local fields, phonons or spin–orbit coupling", "program": "dft", "known_error": "In our tests on 54 crystals with direct gaps over 1.2 eV, it missed the refractive index measured below the gap by 3% on average, while Abbe numbers were about a quarter too high, and absorption near the edge was often only half the measured."}, "notes": ["If p, d or f levels of Pa form a band edge, spin–orbit coupling mixes them, which can brighten a weak or forbidden transition, though not one that parity forbids, and can shrink the spread between polarisations. r²SCAN+rVV10 misplaces the f levels of Pa, so the transitions from or to them are unreliable.", "The onsets share the error of HSE06's gap. In our three tests on gaps that end in an empty f level, HSE06 without spin–orbit coupling lay 0 to 1.1 eV above the measured optical gap.", "Coordinates of k are in the reciprocal axes of the conventional cell.", "The remaining notes are on the crystal's structure and ground state.", "Few compounds of Pa have been made, so a missing competing phase is likelier than usual.", "The gap in r²SCAN+rVV10 is typically 20 to 30% too narrow, by our tests.", "With spin–orbit coupling a gap in r²SCAN+rVV10 is usually too narrow, so it needn't be nearer the real one than the gap without."], "caution": "Some of these results are doubtful; see the notes after them.", "values": {"refractive_index_at_long_wavelengths": 2.42, "electronic_permittivity": 5.85, "refractive_index_at_589_nm": 2.68, "refractive_index_at_589_nm_by_polarisation": {"at 45° from c": 2.45, "along b": 2.75, "at 27° from a": 2.82}, "birefringence_at_long_wavelengths": 0.271, "birefringence_at_589_nm": 0.372, "abbe_number": null, "onset_of_direct_absorption_at_1_per_μm_eV": 2.44, "onset_above_band_gap_eV": 0.21, "onset_of_direct_absorption_at_10_per_μm_eV": 2.6, "direct_absorption_at_589_nm_per_μm": 0, "efficiency_of_an_ideal_solar_cell_0.5_μm_thick_by_direct_absorption_percent": 13.5}, "structure": {"cell": {"a": 6.837, "b": 4.17, "c": 7.143, "beta": 108.16}, "sites": [["Na", "1a", 0, 0, 0], ["Na", "1e", 0.5, 0.5, 0], ["Li", "1f", 0, 0.5, 0.5], ["Pa", "1g", 0.5, 0, 0.5], ["Se", "2m", 0.2535, 0, 0.7273], ["Se", "2n", 0.2579, 0.5, 0.2739]], "relaxed_in": "r²SCAN+rVV10", "starting_structure": "a calculated one from the Alexandria database"}, "ground_state": {"method": "r²SCAN+rVV10", "program": "dft", "energy_above_hull_meV_per_atom": 23, "magnetic_order": "none"}, "notes_on_the_results": {"notes": ["Every transition is moved up by 0.84 eV, which makes the least direct gap 2.25 eV, as in HSE06. The band gap in HSE06 is 2.23 eV, and without phonons nothing is absorbed between the two.", "The transition across r²SCAN+rVV10's least direct gap, at the zone-boundary point k = (0.5, 0.5, −0.5), is weak: its Kane energy 2|p|²/m is 0.03 eV, as a mean over polarisations. The first transition at that point whose mean Kane energy is 1 eV or more lies 2.74 eV higher.", "Some polarisation reaches 1 per μm at 2.32 eV, and at 2.47 eV all of them do, a spread of 0.15 eV. The first polarisation lies at 27° from a and the last along c, 44° apart. In between, the strongest absorption falls back to 1.1 per μm, at 2.42 eV.", "Up to 9 eV, the mean ε₂, smoothed by 0.1 eV, has peaks of 5.4 at 3.6 eV, 4.5 at 4.3 eV, 7.0 at 5.6 eV and 6.5 at 8.3 eV.", "The mean index rises by 0.5160 from 656 to 486 nm, for an Abbe number of 3.3, which doesn't count, since the crystal absorbs at or near those wavelengths.", "Sunlight (AM1.5G) offers 10.1 mA/cm² above the band gap of 2.23 eV, of which a film 500 nm thick on a mirror, with no reflection at its front, absorbs 7.7. With only the radiative loss of a perfect absorber with that gap, a film's efficiency would be 13.5%.", "Spin–orbit coupling, which is left out, narrows the least direct gap by 0.16 eV, and may move the onsets by as much. The absorption at 589 nm could then be much stronger."]}, "run_times": {"this_property": ["HSE06 single point with band energies (8 atoms, 80 k-points, bands at 8 k-points): 2.5 min on 16 vCPUs (Intel Xeon).", "r²SCAN+rVV10 single point with independent-particle optics (8 atoms, 96 k-points, 48-point k-mesh for the optics, 98 bands, k·p interpolation between the k-points): 54 s on 4 vCPUs (Intel Xeon).", "r²SCAN+rVV10 single point with independent-particle optics (8 atoms, 96 k-points, 1 k-point for the optics, 25 empty bands): 29 s on 4 vCPUs (Intel Xeon).", "Together these used 45 vCPU-minutes."]}}